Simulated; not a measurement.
{"formula": "Rb2TeI6", "space_group": "P4/mnc", "property": "Bader charges", "method": {"name": "r²SCAN+rVV10, with Bader's analysis of the density", "program": "our DFT code", "known_error": "In our tests on over 100 crystals, our DFT code's and VASP's mean charges of an element differed by 0.01 e in the median, and by about 0.3 e at most, in perchlorates, where our DFT code's match a calculation with all the electrons."}, "notes": ["A Bader charge is not an oxidation state: in a salt it's usually smaller, and in an alloy it also counts how the atoms share the space.", "Our own script averages the atoms' charges, and gives any maximum of the density on a bond between two like atoms of a non-metal or metalloid to those atoms.", "The values leave out spin–orbit coupling.", "The remaining notes are on the crystal's structure and ground state.", "The gap of a halide in r²SCAN+rVV10 is typically 25 to 35% too narrow, by our tests.", "With spin–orbit coupling a gap in r²SCAN+rVV10 is usually too narrow, so it needn't be nearer the real one than the gap without."], "caution": "The crystal's structure or ground state is in some doubt; see the notes after the results.", "structure": {"cell": {"a": 7.939, "c": 12.162}, "sites": [["Rb", "4d", 0, 0.5, 0.25], ["Te", "2a", 0, 0, 0], ["I", "4e", 0, 0, 0.2432], ["I", "8h", 0.2051, 0.3095, 0]], "relaxed_in": "r²SCAN+rVV10", "starting_structure": "a calculated one from the Materials Project"}, "values": {"mean_charges_e": {"Rb": 0.85, "Te": 0.9, "I": -0.43}, "mean_basin_volumes_Å3": {"Rb": 31.2, "Te": 23.0, "I": 49.6}}, "ground_state": {"method": "r²SCAN+rVV10", "program": "our DFT code", "energy_above_hull_meV_per_atom": 0, "magnetic_order": "none"}, "notes_on_the_results": {"notes": ["The remaining notes are on the crystal's structure and ground state.", "The ground state's band edges weren't searched for again with spin–orbit coupling, so its gap with that may be too wide."]}, "run_times": {"this_property": ["Our DFT code, r²SCAN+rVV10 single point with Bader charges (18 atoms, 75 k-points): 17 s on 16 vCPUs (AMD EPYC)."]}}